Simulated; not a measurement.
{"formula": "Pd12AlSn3", "space_group": "P4/mmm", "property": "Mössbauer parameters", "of": {"nucleus": "119Sn"}, "method": {"name": "r²SCAN", "program": "dft", "known_error": "In our tests its isomer shifts missed 27 measured ones by 0.12 mm/s on average, and its splittings were typically a quarter off, and too large for tin(II)."}, "notes": ["The parameters are for atoms at rest. Velocities are for the γ ray of 23.87 keV. The splitting has the sign of eQVzz, for the excited level's tabulated quadrupole moment Q of −132 mb (Stone, IAEA, INDC(NDS)-0833, 2021). A site's number counts its element's sites in the structure's order.", "The isomer shift is against CaSnO₃ or SnO₂, from the density at the nucleus by a straight line that is fitted to the measured shifts of 27 sites. How well it ranks similar crystals hasn't been tested.", "Spin–orbit coupling is left out, which can move the gradients at and beside Sn. In our tests it moved some heavy elements' by next to nothing, and Bi's in Bi₂Se₃ by over half."], "values": {"sites": {"Sn1": {"isomer_shift_mm_per_s": 1.68, "quadrupole_splitting_mm_per_s": 0.01, "Vzz_1e21_V_per_m2": -0.105, "asymmetry": 0, "Vzz_axis": "along c"}, "Sn2": {"isomer_shift_mm_per_s": 1.72, "quadrupole_splitting_mm_per_s": -0.06, "Vzz_1e21_V_per_m2": 0.75, "asymmetry": 0, "Vzz_axis": "along c"}}, "mean_isomer_shift_mm_per_s": 1.7}, "structure": {"cell": {"a": 3.979, "c": 15.812}, "sites": [["Pd", "1a", 0, 0, 0], ["Pd", "1b", 0, 0, 0.5], ["Pd", "2g", 0, 0, 0.2459], ["Pd", "4i", 0, 0.5, 0.1176], ["Pd", "4i", 0, 0.5, 0.3727], ["Al", "1c", 0.5, 0.5, 0], ["Sn", "1d", 0.5, 0.5, 0.5], ["Sn", "2h", 0.5, 0.5, 0.2444]], "relaxed_in": "r²SCAN", "starting_structure": "a calculated one from the Alexandria database"}, "ground_state": {"method": "r²SCAN", "program": "dft", "energy_above_hull_meV_per_atom": 18, "magnetic_order": "none"}, "notes_on_the_results": {"notes": ["By Löwdin's projections, Sn1's valence shell holds 1.41 s and 2.48 p electrons, of which the p orbital along the axis of Vzz holds 0.83 electrons, and the two across it 0.82 each on average; Sn2's valence shell holds 1.43 s and 2.47 p electrons, of which the p orbital along the axis of Vzz holds 0.82 electrons, and the two across it 0.83 each on average. These counts move charge from anions to cations, so they compare only between sites with like neighbours, and to about 0.03 electron. In our tests an imbalance of under 0.2 electron followed the gradient poorly. In a few test crystals an s electron was worth about +3.6 mm/s of shift, and a p electron −0.4."]}, "run_times": {"this_property": ["r²SCAN single point with electric field gradients (16 atoms, 768 k-points): 32 s on 16 vCPUs (Intel Xeon).", "r²SCAN single point with electric field gradients (16 atoms, 392 k-points): 1.8 min on 4 vCPUs (Intel Xeon).", "r²SCAN single point (16 atoms, 864 k-points): 53 s on 16 vCPUs (Intel Xeon).", "Together these used 30 vCPU-minutes."]}}